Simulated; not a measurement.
{"step": "RhHCl2* → RhCl2* + H*", "face": "Rh(111)", "about": "Part of a network of reactions for the thermal atomic layer deposition of Rh on itself. The slab was cut from the crystal at rev-vdW-DF2's lattice (a = 3.811 Å), and is 6.6 Å thick, with its lowest 50% of atoms held. In rev-vdW-DF2's tests of this slab with Cl, CO and an adatom, a finer k-mesh than the energies' moved an energy of adsorption by up to 0.01 eV (0.6%), a wider cell (where the site was the same) by 0.04 eV (2.1%), and more held layers by 0.06 eV (3.0%), where the percentages are of those energies' mean size. The clean slab has no moment in rev-vdW-DF2, but r²SCAN+rVV10 has a magnetic state that is 3 meV an atom lower, which isn't used.", "method": "Plane-wave PAW DFT in our DFT code. rev-vdW-DF2 made the structures and vibrations, from starts that learned potentials proposed, and r²SCAN+rVV10, optB88-vdW and RPBE are single points on those structures. optB88-vdW is close kin to rev-vdW-DF2, so their agreement shows little, and RPBE has no dispersion, so it binds large fragments too weakly. A star marks what is adsorbed. Each fragment is alone in its cell on a clean face, where a film that grows is crowded and rough. Energies are electronic, with no zero-point energy unless they say so. The slab is Rh64, with its lowest 32 atoms held, in a cell of 1.01 nm² by 22.5 Å, with a dipole correction. Its k-mesh is 2×2 shifted for structures and 3×3 shifted for energies, which are extrapolated from a Gaussian smearing of 0.2 eV. Each energy had a search for lower electronic states. rev-vdW-DF2's also tested for a magnet, and the other methods have spin only where it found one. Wavenumbers are with the slab held still, so by the reduced mass the stretch of a bond to one of its atoms is too low, by up to about half where that atom is much the lighter. Reactants and products are each at their lowest found, and apart, from runs that aren't among those timed here. Atoms count as bonded within 1.22 times the sum of their covalent radii plus 0.1 Å, and hollows of different stacking aren't told apart.", "search": "The learned potential PET-MAD began 18 scans and 40 guesses with the bonds half made, and refined the lowest, which it also tried at 24 other places. Another learned potential climbed from 32 copies of the lowest tops. DFT tried 2 of the lowest paths, and a lower one may exist. Moves between sites and conformers are taken to be faster than the step. One calculator jumped between all these structures, which is the likely cause of any warning on its trajectory's energy.", "known_errors": ["Against 15 barriers of small molecules on Ru, Rh, Ir and NiAl, derived from measurements (three are those of functionals that match molecular beams, one of them RPBE), the mean absolute error was 0.41 eV (46% of the mean size) in rev-vdW-DF2, 0.50 (55%) in r²SCAN+rVV10, 0.35 (39%) in optB88-vdW and 0.16 (18%) in RPBE. On average rev-vdW-DF2 put the 7 from the gas 0.56 eV (77%) too low, the 5 splittings on the surface 0.29 eV (31%) too low and the 3 recombinations 0.28 eV (22%) too high. In rev-vdW-DF2, 29 differences between them of over 0.2 eV (0.87 on average) were 58% off, and 86% had the right sign. So rev-vdW-DF2 missed our pass mark (0.2 eV and 25%, with differences under 50% off and 85% right in sign). RPBE met it. Trends between faces are barely tested. No measured case had a halogen, a precursor or a large ligand, or was on Mo or a silicide.", "In all 26 whole reactions that were checked against tabulated enthalpies (of metal halides, carbonyls and RuO₄), all four methods put the way from the gaseous precursor to the film too far uphill, by a mean 1.6 to 1.9 eV a molecule (47% to 57% of the mean size). Their spread doesn't show this error, and how it's shared among the steps is unknown.", "A random 162 steps were searched again on PET-MAD alone, about three times as hard and from another seed. In rev-vdW-DF2 its top was over 0.1 eV lower (about 14% of a typical barrier) in 24, and that much higher in 11. Only 10 of the lower ones were converged saddles that lead to the products, and those were at most 0.5 eV lower.", "As a test of the program alone, VASP made r²SCAN+rVV10 single points on the same structures for 1099 steps of smaller fragments without spin. Its barriers differed from our DFT code's by a mean 0.004 eV (0.6% of their mean size), and by at most 0.03."], "outcome": "The top is a saddle that was converged on DFT's forces, with a negative curvature along its mode. DFT relaxations from its two sides gave the structures before and after it. Those could stop at 0.05 eV/Å, so either may be a shelf and no true minimum.", "top_above_the_reactants_eV": {"rev-vdW-DF2": 0.01, "r²SCAN+rVV10": 0.02, "optB88-vdW": 0.01, "RPBE": 0.02, "range": "0.01 eV, of values near zero (0.01 eV without RPBE)"}, "reaction_energy_eV": {"rev-vdW-DF2": -0.14, "r²SCAN+rVV10": -0.18, "optB88-vdW": -0.14, "RPBE": -0.1, "range": "0.08 eV, 57% of their mean size (0.04 eV without RPBE)", "signs": "agree"}, "rates": {"about": "By transition-state theory, at kT/h over the highest in free energy of the top and the two sides, with no tunnelling, diffusion or count of equivalent paths. Where two fragments meet, a constant is per site, and is to be multiplied by both coverages. The adsorbate's atoms vibrate harmonically on a rigid slab, with imaginary modes and those under 50 cm⁻¹ raised to that, which understates the entropy of what is loosely bound.", "°C": [200, 300, 400], "forward": {"rev-vdW-DF2_zero_point_change_to_the_top_eV": -0.03, "rev-vdW-DF2_prefactor_over_the_top_at_300_°C_per_s": "6.9e+12", "log10_rate_constant_per_s": {"rev-vdW-DF2": [13.0, 13.0, 13.0], "r²SCAN+rVV10": [12.9, 13.0, 13.0], "optB88-vdW": [13.0, 13.0, 13.0], "RPBE": [12.9, 13.0, 13.0], "range": [0.1, 0.0, 0.0], "range_without_RPBE": [0.1, 0.0, 0.0]}}, "backward": {"rev-vdW-DF2_zero_point_change_to_the_top_eV": -0.07, "rev-vdW-DF2_prefactor_over_the_top_at_300_°C_per_s": "1.4e+13", "log10_rate_constant_per_s": {"rev-vdW-DF2": [12.2, 12.4, 12.6], "r²SCAN+rVV10": [11.7, 12.0, 12.2], "optB88-vdW": [12.1, 12.4, 12.6], "RPBE": [12.6, 12.7, 12.8], "range": [0.9, 0.7, 0.6], "range_without_RPBE": [0.5, 0.4, 0.4]}}}, "in_rev-vdW-DF2": {"apart": {"RhHCl2*": "Rh to 3 Rh; Cl to 1 Rh (×2); H to 2 Rh", "RhCl2*": "Rh to 3 Rh; Cl to 2 Rh; Cl to 1 Rh", "H*": "H to 3 Rh"}, "along_the_path": {"before": {"eV_against_the_top_on_the_structures_mesh": 0.0, "parting_Rh1–H4_Å": 1.79, "bonded": "Rh to 3 Rh; Cl to 1 Rh (×2); H to 2 Rh"}, "top": {"eV_against_the_top_on_the_structures_mesh": 0.0, "parting_Rh1–H4_Å": 1.99, "bonded": "Rh to 3 Rh; Cl to 1 Rh (×2); H to 2 Rh"}, "after": {"eV_against_the_top_on_the_structures_mesh": 0.0, "parting_Rh1–H4_Å": 2.18, "bonded": "Rh to 3 Rh; Cl to 1 Rh (×2); H to 3 Rh"}}, "at_the_top": {"bonds_to_the_slab_Å": {"Rh1–Rh(s)": [2.49, 2.7, 2.71], "Cl2–Rh(s)": [2.4], "Cl3–Rh(s)": [2.4], "H4–Rh(s)": [1.89, 1.91]}, "own_bonds_Å": {"Rh1–Cl2": 2.33, "Rh1–Cl3": 2.32, "Rh1–H4": 1.99}, "bader_charge_e": -0.56, "bader_charges_e": {"Rh1": 0.32, "Cl2": -0.38, "Cl3": -0.38, "H4": -0.11}, "work_function_eV": {"clean": 5.43, "with_it": 5.32}, "d_band_centre_of_the_bonded_atoms_when_clean_eV": -1.77, "largest_move_of_a_slab_atom_Å": 0.09, "wavenumbers_cm-1": "229i 50 64 70 94 185 191 203 249 268 501 936", "structure_Å": "Rh1 0.00 0.00 2.10; Cl2 -2.22 -0.64 2.35; Cl3 2.22 -0.63 2.34; H4 0.03 1.77 1.18; Rh(s) 0.02 -1.31 -0.02; Rh(s) -1.33 1.10 0.02; Rh(s) 1.38 1.09 0.03; Rh(s) -2.68 -1.26 0.08; Rh(s) 2.73 -1.26 0.09"}}, "run_times": ["a search for a fragment's poses with the learned potential PET-MAD (68 atoms): 391 s on 16 vCPUs (Intel Xeon).", "a search for a step's saddles with the learned potential PET-MAD (68 atoms): 411 s on 16 vCPUs (AMD EPYC).", "rev-vdW-DF2 search for a saddle and its ends in our DFT code, with the learned potential PET-MAD choosing the steps, 2 runs (68 atoms): 763 to 1,399 s each on 16 vCPUs (Intel Xeon).", "rev-vdW-DF2 relaxation of a slab in our DFT code (64 atoms): 27 s on 16 vCPUs (AMD EPYC).", "rev-vdW-DF2 single point on a slab in our DFT code, with a search for lower electronic states, 3 runs (64 to 68 atoms): 21 to 332 s each on 16 vCPUs (AMD EPYC).", "r²SCAN+rVV10 single point on a slab in our DFT code, with a search for lower electronic states, 2 runs (64 to 68 atoms): 103 to 137 s each on 16 vCPUs (AMD EPYC).", "optB88-vdW single point on a slab in our DFT code, with a search for lower electronic states, 2 runs (64 to 68 atoms): 43 to 62 s each on 16 vCPUs (AMD EPYC, Intel Xeon).", "RPBE single point on a slab in our DFT code, with a search for lower electronic states, 2 runs (64 to 68 atoms): 26 to 37 s each on 16 vCPUs (AMD EPYC, Intel Xeon).", "searches for saddles and their ends with a learned potential, and not DFT (68 atoms): 20 s on one shared H100.", "rev-vdW-DF2 force constants of an adsorbate by finite differences in our DFT code (68 atoms): 288 s on 16 vCPUs (AMD EPYC)."]}